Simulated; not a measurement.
{"material": "amorphous Nb₀.₈B₀.₂O₂.₃ on GaN", "family": "amorphous insulators on GaN and silicon carbide", "design": {"channel": "GaN", "host": "Nb", "guest": "B", "share": 0.2, "nitrogen": 0}, "what": "one periodic stack of amorphous Nb₀.₈B₀.₂O₂.₃ and GaN(0001), with two interfaces", "formula": "Ga120Nb27B7H18N120O87", "method": "Quenched from the melt with the learned potential PET-MAD, and partly relaxed in r²SCAN with the channel's inner planes held. The barriers use this stack's line-up, HSE06 edges for the channel, and dielectric-dependent PBE0 edges for the vibrating glass. The channel is two mirrored halves, whose backs are capped with hydrogen and face each other across a gap.", "check_against_measurements": {"summary": "Barriers for holes were compared with 18 photoemission values from three groups, mostly of simple oxides on GaN. A change of insulator within one group's values was 0.63 eV off, against 1.03 eV for predicting no change, but among the metal oxides alone it was hardly better than predicting no change. Barriers for electrons failed the same check (1.6 eV off, no better than no change), and oxynitrides, the interface's own dipole and the other properties are unchecked.", "properties": {"barrier for holes": {"bar": "missed, with an error in a change of 0.63 eV, where 0.5 was allowed and predicting no change gives 1.03", "least_change_taken_as_resolved": "0.65 eV"}}, "failed": {"barrier for electrons": "an error in a change of 1.63 eV, against a bar of 0.50 and 1.60 for predicting no change"}}, "known_limit": "Against 12 measured cases on GaN and SiC, ten of this method's conduction edges were within about 0.8 eV, as often high as low. MgO's was about 3 eV too low, and that of an oxide of Al and Ti 1.5 eV too high. So a change in the barrier for electrons between insulators was no better than predicting none.", "caveats": ["By our own rule, a cell is partly crystallised if its cations' strongest Bragg peak is over half a perfect crystal's. Glassy ones have 0.15 to 0.4 of it, and some lie between.", "The hybrid's gaps of these glasses can miss those of real films by about 2 eV either way. Silica's is 9.9 eV against a measured 8.9 (Afanas'ev and Stesmans, 2000), and MgO's barriers on GaN are 2.3 eV for holes and 0.1 for electrons, against a measured 1.2 and 2.8 (Supardan and colleagues, 2019)."], "quench_ps": 13.8, "partly_crystallised": false, "strongest_bragg_peak_of_the_cations": 0.305, "barriers_ev": {"electrons": 0.876, "holes": 1.093}, "r2scan_gap_at_one_k_point_ev": 2.34, "largest_force_left_ev_angstrom": 0.106, "structure_from_learned_potential": {"lattice_angstrom": [[9.567, 5.524, 0.0], [-9.567, 5.524, 0.0], [0.0, 0.0, 51.164]], "sites_fractional": [["Ga", 0.0018, 0.5073, 0.5495], ["Ga", 0.1659, 0.8363, 0.5477], ["Ga", 0.9989, 0.0044, 0.5489], ["Ga", 0.1644, 0.3325, 0.5484], ["Ga", 0.328, 0.6662, 0.55], ["Ga", 0.3317, 0.17, 0.5463], ["Ga", 0.5002, 0.5017, 0.5477], ["Ga", 0.671, 0.8342, 0.5477], ["Ga", 0.4995, 0.0011, 0.542], ["Ga", 0.6698, 0.3391, 0.5485], ["Ga", 0.8331, 0.6684, 0.5468], ["Ga", 0.8359, 0.1697, 0.5495], ["N", 0.1673, 0.6705, 0.5353], ["N", 0.3335, 0.002, 0.535], ["N", 0.1633, 0.1673, 0.5344], ["N", 0.3321, 0.5027, 0.5366], ["N", 0.4988, 0.8322, 0.5369], ["N", 0.5029, 0.3359, 0.5355], ["N", 0.6657, 0.6667, 0.5343], ["N", 0.8313, 0.0031, 0.5353], ["N", 0.6676, 0.1688, 0.5364], ["N", 0.8358, 0.5027, 0.5349], ["N", 0.0004, 0.838, 0.5361], ["N", 0.9998, 0.339, 0.5366], ["Ga", 0.1663, 0.6664, 0.4978], ["Ga", 0.3317, 1.0, 0.4966], ["Ga", 0.1652, 0.1666, 0.4972], ["Ga", 0.3329, 0.5001, 0.4981], ["Ga", 0.4996, 0.8308, 0.4975], ["Ga", 0.5011, 0.3342, 0.4975], ["Ga", 0.6666, 0.6662, 0.4971], ["Ga", 0.8335, 0.0006, 0.4977], ["Ga", 0.6692, 0.1689, 0.4973], ["Ga", 0.8345, 0.5006, 0.4975], ["Ga", 0.9998, 0.8343, 0.4978], ["Ga", 0.0003, 0.3347, 0.4983], ["N", 0.0, 0.5, 0.4851], ["N", 0.1667, 0.8333, 0.4851], ["N", 0.0, 0.0, 0.4851], ["N", 0.1667, 0.3333, 0.4851], ["N", 0.3333, 0.6667, 0.4851], ["N", 0.3333, 0.1667, 0.4851], ["N", 0.5, 0.5, 0.4851], ["N", 0.6667, 0.8333, 0.4851], ["N", 0.5, 0.0, 0.4851], ["N", 0.6667, 0.3333, 0.4851], ["N", 0.8333, 0.6667, 0.4851], ["N", 0.8333, 0.1667, 0.4851], ["Ga", 0.0, 0.5, 0.4469], ["Ga", 0.1667, 0.8333, 0.4469], ["Ga", 0.0, 0.0, 0.4469], ["Ga", 0.1667, 0.3333, 0.4469], ["Ga", 0.3333, 0.6667, 0.4469], ["Ga", 0.3333, 0.1667, 0.4469], ["Ga", 0.5, 0.5, 0.4469], ["Ga", 0.6667, 0.8333, 0.4469], ["Ga", 0.5, 0.0, 0.4469], ["Ga", 0.6667, 0.3333, 0.4469], ["Ga", 0.8333, 0.6667, 0.4469], ["Ga", 0.8333, 0.1667, 0.4469], ["N", 0.1667, 0.6667, 0.4343], ["N", 0.3333, 1.0, 0.4343], ["N", 0.1667, 0.1667, 0.4343], ["N", 0.3333, 0.5, 0.4343], ["N", 0.5, 0.8333, 0.4343], ["N", 0.5, 0.3333, 0.4343], ["N", 0.6667, 0.6667, 0.4343], ["N", 0.8333, 1.0, 0.4343], ["N", 0.6667, 0.1667, 0.4343], ["N", 0.8333, 0.5, 0.4343], ["N", 0.0, 0.8333, 0.4343], ["N", 1.0, 0.3333, 0.4343], ["Ga", 0.1667, 0.6667, 0.3961], ["Ga", 0.3333, 1.0, 0.3961], ["Ga", 0.1667, 0.1667, 0.3961], ["Ga", 0.3333, 0.5, 0.3961], ["Ga", 0.5, 0.8333, 0.3961], ["Ga", 0.5, 0.3333, 0.3961], ["Ga", 0.6667, 0.6667, 0.3961], ["Ga", 0.8333, 1.0, 0.3961], ["Ga", 0.6667, 0.1667, 0.3961], ["Ga", 0.8333, 0.5, 0.3961], ["Ga", 0.0, 0.8333, 0.3961], ["Ga", 1.0, 0.3333, 0.3961], ["N", 0.0, 0.5, 0.3836], ["N", 0.1667, 0.8333, 0.3836], ["N", 0.0, 0.0, 0.3836], ["N", 0.1667, 0.3333, 0.3836], ["N", 0.3333, 0.6667, 0.3836], ["N", 0.3333, 0.1667, 0.3836], ["N", 0.5, 0.5, 0.3836], ["N", 0.6667, 0.8333, 0.3836], ["N", 0.5, 0.0, 0.3836], ["N", 0.6667, 0.3333, 0.3836], ["N", 0.8333, 0.6667, 0.3836], ["N", 0.8333, 0.1667, 0.3836], ["Ga", 0.0, 0.5, 0.3453], ["Ga", 0.1667, 0.8333, 0.3453], ["Ga", 0.0, 0.0, 0.3453], ["Ga", 0.1667, 0.3333, 0.3453], ["Ga", 0.3333, 0.6667, 0.3453], ["Ga", 0.3333, 0.1667, 0.3453], ["Ga", 0.5, 0.5, 0.3453], ["Ga", 0.6667, 0.8333, 0.3453], ["Ga", 0.5, 0.0, 0.3453], ["Ga", 0.6667, 0.3333, 0.3453], ["Ga", 0.8333, 0.6667, 0.3453], ["Ga", 0.8333, 0.1667, 0.3453], ["N", 0.1667, 0.6667, 0.3328], ["N", 0.3333, 1.0, 0.3328], ["N", 0.1667, 0.1667, 0.3328], ["N", 0.3333, 0.5, 0.3328], ["N", 0.5, 0.8333, 0.3328], ["N", 0.5, 0.3333, 0.3328], ["N", 0.6667, 0.6667, 0.3328], ["N", 0.8333, 1.0, 0.3328], ["N", 0.6667, 0.1667, 0.3328], ["N", 0.8333, 0.5, 0.3328], ["N", 0.0, 0.8333, 0.3328], ["N", 1.0, 0.3333, 0.3328], ["H", 0.3333, 1.0, 0.3129], ["H", 0.1667, 0.1667, 0.3129], ["H", 0.3333, 0.5, 0.3129], ["H", 0.5, 0.8333, 0.3129], ["H", 0.6667, 0.6667, 0.3129], ["H", 0.6667, 0.1667, 0.3129], ["H", 0.8333, 0.5, 0.3129], ["H", 0.0, 0.8333, 0.3129], ["H", 1.0, 0.3333, 0.3129], ["Ga", 0.9926, 0.4923, 0.9974], ["Ga", 0.1703, 0.8354, 0.9986], ["Ga", 0.0004, 0.9982, 0.0022], ["Ga", 0.1651, 0.3332, 0.0007], ["Ga", 0.3307, 0.6643, 0.9991], ["Ga", 0.3348, 0.1677, 0.0023], ["Ga", 0.4964, 0.4973, 0.0007], ["Ga", 0.6655, 0.8347, 0.9998], ["Ga", 0.5023, 0.0031, 0.9995], ["Ga", 0.6668, 0.3334, 0.0015], ["Ga", 0.8364, 0.6678, 0.0016], ["Ga", 0.835, 0.1652, 0.0007], ["N", 0.1611, 0.6623, 0.0103], ["N", 0.3349, 0.9995, 0.013], ["N", 0.1664, 0.1669, 0.0127], ["N", 0.3311, 0.5, 0.0134], ["N", 0.4971, 0.833, 0.0115], ["N", 0.5014, 0.335, 0.0138], ["N", 0.6665, 0.667, 0.0116], ["N", 0.8328, 0.9977, 0.0136], ["N", 0.6696, 0.1671, 0.0129], ["N", 0.8341, 0.5, 0.0127], ["N", 0.0045, 0.8337, 0.013], ["N", 0.9991, 0.3336, 0.0128], ["Ga", 0.1654, 0.6655, 0.0495], ["Ga", 0.3335, 0.9992, 0.0508], ["Ga", 0.1667, 0.1672, 0.051], ["Ga", 0.3329, 0.5002, 0.0509], ["Ga", 0.4993, 0.8333, 0.0502], ["Ga", 0.5006, 0.334, 0.0513], ["Ga", 0.6666, 0.6669, 0.0504], ["Ga", 0.833, 0.9998, 0.0511], ["Ga", 0.6671, 0.1664, 0.0508], ["Ga", 0.8343, 0.4997, 0.0507], ["Ga", 0.0015, 0.8335, 0.051], ["Ga", 0.9999, 0.334, 0.0506], ["N", 0.0, 0.5, 0.0633], ["N", 0.1667, 0.8333, 0.0633], ["N", 0.0, 0.0, 0.0633], ["N", 0.1667, 0.3333, 0.0633], ["N", 0.3333, 0.6667, 0.0633], ["N", 0.3333, 0.1667, 0.0633], ["N", 0.5, 0.5, 0.0633], ["N", 0.6667, 0.8333, 0.0633], ["N", 0.5, 0.0, 0.0633], ["N", 0.6667, 0.3333, 0.0633], ["N", 0.8333, 0.6667, 0.0633], ["N", 0.8333, 0.1667, 0.0633], ["Ga", 0.0, 0.5, 0.1015], ["Ga", 0.1667, 0.8333, 0.1015], ["Ga", 0.0, 0.0, 0.1015], ["Ga", 0.1667, 0.3333, 0.1015], ["Ga", 0.3333, 0.6667, 0.1015], ["Ga", 0.3333, 0.1667, 0.1015], ["Ga", 0.5, 0.5, 0.1015], ["Ga", 0.6667, 0.8333, 0.1015], ["Ga", 0.5, 0.0, 0.1015], ["Ga", 0.6667, 0.3333, 0.1015], ["Ga", 0.8333, 0.6667, 0.1015], ["Ga", 0.8333, 0.1667, 0.1015], ["N", 0.1667, 0.6667, 0.114], ["N", 0.3333, 1.0, 0.114], ["N", 0.1667, 0.1667, 0.114], ["N", 0.3333, 0.5, 0.114], ["N", 0.5, 0.8333, 0.114], ["N", 0.5, 0.3333, 0.114], ["N", 0.6667, 0.6667, 0.114], ["N", 0.8333, 1.0, 0.114], ["N", 0.6667, 0.1667, 0.114], ["N", 0.8333, 0.5, 0.114], ["N", 0.0, 0.8333, 0.114], ["N", 1.0, 0.3333, 0.114], ["Ga", 0.1667, 0.6667, 0.1523], ["Ga", 0.3333, 1.0, 0.1523], ["Ga", 0.1667, 0.1667, 0.1523], ["Ga", 0.3333, 0.5, 0.1523], ["Ga", 0.5, 0.8333, 0.1523], ["Ga", 0.5, 0.3333, 0.1523], ["Ga", 0.6667, 0.6667, 0.1523], ["Ga", 0.8333, 1.0, 0.1523], ["Ga", 0.6667, 0.1667, 0.1523], ["Ga", 0.8333, 0.5, 0.1523], ["Ga", 0.0, 0.8333, 0.1523], ["Ga", 1.0, 0.3333, 0.1523], ["N", 0.0, 0.5, 0.1648], ["N", 0.1667, 0.8333, 0.1648], ["N", 0.0, 0.0, 0.1648], ["N", 0.1667, 0.3333, 0.1648], ["N", 0.3333, 0.6667, 0.1648], ["N", 0.3333, 0.1667, 0.1648], ["N", 0.5, 0.5, 0.1648], ["N", 0.6667, 0.8333, 0.1648], ["N", 0.5, 0.0, 0.1648], ["N", 0.6667, 0.3333, 0.1648], ["N", 0.8333, 0.6667, 0.1648], ["N", 0.8333, 0.1667, 0.1648], ["Ga", 0.0, 0.5, 0.203], ["Ga", 0.1667, 0.8333, 0.203], ["Ga", 0.0, 0.0, 0.203], ["Ga", 0.1667, 0.3333, 0.203], ["Ga", 0.3333, 0.6667, 0.203], ["Ga", 0.3333, 0.1667, 0.203], ["Ga", 0.5, 0.5, 0.203], ["Ga", 0.6667, 0.8333, 0.203], ["Ga", 0.5, 0.0, 0.203], ["Ga", 0.6667, 0.3333, 0.203], ["Ga", 0.8333, 0.6667, 0.203], ["Ga", 0.8333, 0.1667, 0.203], ["N", 0.1667, 0.6667, 0.2156], ["N", 0.3333, 1.0, 0.2156], ["N", 0.1667, 0.1667, 0.2156], ["N", 0.3333, 0.5, 0.2156], ["N", 0.5, 0.8333, 0.2156], ["N", 0.5, 0.3333, 0.2156], ["N", 0.6667, 0.6667, 0.2156], ["N", 0.8333, 1.0, 0.2156], ["N", 0.6667, 0.1667, 0.2156], ["N", 0.8333, 0.5, 0.2156], ["N", 0.0, 0.8333, 0.2156], ["N", 1.0, 0.3333, 0.2156], ["H", 0.3333, 1.0, 0.2355], ["H", 0.1667, 0.1667, 0.2355], ["H", 0.3333, 0.5, 0.2355], ["H", 0.5, 0.8333, 0.2355], ["H", 0.6667, 0.6667, 0.2355], ["H", 0.6667, 0.1667, 0.2355], ["H", 0.8333, 0.5, 0.2355], ["H", 0.0, 0.8333, 0.2355], ["H", 1.0, 0.3333, 0.2355], ["Nb", 0.3304, 0.5017, 0.944], ["Nb", 0.1335, 0.5502, 0.775], ["O", 0.6977, 0.5207, 0.6244], ["O", 0.6717, 0.8001, 0.5824], ["B", 0.212, 0.9045, 0.9394], ["Nb", 0.6349, 0.5179, 0.6855], ["O", 0.8256, 0.8409, 0.9208], ["O", 0.5244, 0.5791, 0.7694], ["O", 0.6856, 0.8715, 0.9643], ["Nb", 0.2821, 0.2744, 0.6063], ["O", 0.1595, 0.4398, 0.9207], ["Nb", 0.7862, 0.4197, 0.9356], ["O", 0.1882, 0.7457, 0.7864], ["O", 0.0957, 0.491, 0.6965], ["O", 0.1878, 0.0027, 0.7717], ["O", 0.3333, 0.4294, 0.63], ["O", 0.1334, 0.5559, 0.6393], ["O", 0.4565, 0.4831, 0.9659], ["Nb", 0.1266, 0.2365, 0.7656], ["O", 0.0915, 0.8639, 0.9255], ["B", 0.3745, 0.4585, 0.6549], ["O", 0.6366, 0.8441, 0.7395], ["O", 0.3328, 0.999, 0.9266], ["O", 0.0523, 0.3529, 0.7635], ["O", 0.5217, 0.0425, 0.7082], ["O", 0.5734, 0.6921, 0.631], ["O", 0.984, 0.8071, 0.6651], ["O", 0.8888, 0.4159, 0.6317], ["O", 0.2713, 0.9344, 0.7349], ["Nb", 0.8514, 0.984, 0.9462], ["O", 0.9735, 0.0169, 0.5836], ["O", 0.3033, 0.6086, 0.762], ["O", 0.3625, 0.1144, 0.6736], ["O", 0.6927, 0.9213, 0.6869], ["B", 0.0162, 0.4218, 0.6339], ["O", 0.5095, 0.3088, 0.8372], ["O", 0.8741, 0.675, 0.9661], ["O", 0.7009, 0.5483, 0.9266], ["O", 0.8036, 0.5481, 0.7034], ["O", 0.9856, 0.9766, 0.9657], ["O", 0.0907, 0.3033, 0.8549], ["O", 0.9941, 0.7032, 0.6237], ["Nb", 0.1941, 0.3739, 0.8283], ["O", 0.5714, 0.82, 0.7987], ["O", 0.8423, 0.3077, 0.9187], ["Nb", 0.4719, 0.155, 0.9451], ["O", 0.9439, 0.4374, 0.9616], ["O", 0.3584, 0.3255, 0.9228], ["O", 0.8366, 0.7932, 0.6305], ["O", 0.5909, 0.2926, 0.9183], ["O", 0.4748, 0.2563, 0.7265], ["Nb", 0.5481, 0.2345, 0.8066], ["B", 0.9414, 0.7698, 0.6393], ["O", 0.6922, 0.6923, 0.6741], ["O", 0.1858, 0.8465, 0.5834], ["B", 0.468, 0.9385, 0.6374], ["O", 0.2984, 0.332, 0.7508], ["O", 0.4697, 0.5907, 0.9163], ["O", 0.5454, 0.5168, 0.7168], ["O", 0.2958, 0.6748, 0.5854], ["Nb", 0.5212, 0.4539, 0.9093], ["O", 0.6564, 0.3621, 0.6698], ["O", 0.1874, 0.0774, 0.712], ["Nb", 0.9988, 0.3102, 0.9378], ["O", 0.0247, 0.7922, 0.7103], ["O", 0.4412, 0.8817, 0.7567], ["Nb", 0.8817, 0.6162, 0.7363], ["O", 0.3385, 0.5363, 0.6698], ["O", 0.3274, 0.6416, 0.963], ["O", 0.4906, 0.3037, 0.7793], ["O", 0.3146, 0.1703, 0.5807], ["O", 0.0119, 0.0699, 0.7482], ["O", 0.1349, 0.1408, 0.6242], ["Nb", 0.2192, 0.6147, 0.6767], ["Nb", 0.506, 0.2313, 0.6504], ["O", 0.9545, 0.1401, 0.9217], ["Nb", 0.0882, 0.9474, 0.7389], ["B", 0.4742, 0.3973, 0.8489], ["Nb", 0.6988, 0.8498, 0.6515], ["O", 0.9313, 0.586, 0.9183], ["O", 0.161, 0.3108, 0.5839], ["Nb", 0.3119, 0.9198, 0.7737], ["O", 0.3322, 0.8497, 0.629], ["O", 0.8235, 0.0167, 0.6338], ["Nb", 0.5546, 0.8915, 0.7109], ["O", 0.8523, 0.1755, 0.585], ["O", 0.5258, 0.0811, 0.6371], ["O", 0.3899, 0.7464, 0.7005], ["O", 0.1457, 0.4985, 0.8103], ["O", 0.3837, 0.4312, 0.8368], ["O", 0.6607, 0.3361, 0.9655], ["O", 0.2096, 0.8565, 0.9637], ["Nb", 0.9583, 0.1347, 0.6084], ["O", 0.3572, 0.1812, 0.9668], ["O", 0.1434, 0.2301, 0.8024], ["Nb", 0.5132, 0.7514, 0.7683], ["Nb", 0.3728, 0.0933, 0.7102], ["O", 0.0069, 0.5659, 0.7506], ["Nb", 0.1856, 0.7197, 0.6065], ["Nb", 0.6539, 0.6502, 0.6027], ["O", 0.7143, 0.4986, 0.7533], ["Nb", 0.8308, 0.4998, 0.6061], ["O", 0.8109, 0.6458, 0.5823], ["O", 0.4562, 0.4056, 0.6658], ["O", 0.0239, 0.3073, 0.6296], ["O", 0.0128, 0.5548, 0.585], ["O", 0.8667, 0.1558, 0.9654], ["O", 0.7163, 0.3566, 0.5831], ["B", 0.0593, 0.7854, 0.6838], ["O", 0.5033, 0.5037, 0.5838], ["O", 0.5291, 0.052, 0.9644], ["O", 0.7231, 0.2929, 0.803], ["O", 0.4532, 0.279, 0.6211], ["Nb", 0.9047, 0.7309, 0.932], ["O", 0.4307, 0.0349, 0.8004], ["O", 0.1645, 0.7605, 0.6784], ["O", 0.5312, 0.4531, 0.8724], ["Nb", 0.513, 0.4303, 0.7509], ["O", 0.9186, 0.7838, 0.7526], ["O", 0.1558, 0.3447, 0.9646], ["O", 0.5456, 0.8856, 0.6467]]}, "structure_after_r2scan": {"lattice_angstrom": [[9.567, 5.524, 0.0], [-9.567, 5.524, 0.0], [0.0, 0.0, 51.164]], "sites_fractional": [["Ga", 0.0016, 0.5042, 0.5496], ["Ga", 0.1678, 0.8332, 0.5492], ["Ga", 0.999, 0.0005, 0.5491], ["Ga", 0.1651, 0.3286, 0.5492], ["Ga", 0.3277, 0.6614, 0.5496], ["Ga", 0.3315, 0.1664, 0.5457], ["Ga", 0.499, 0.4969, 0.5466], ["Ga", 0.6701, 0.8297, 0.5482], ["Ga", 0.4997, 0.9988, 0.5426], ["Ga", 0.6698, 0.3358, 0.5485], ["Ga", 0.8323, 0.6652, 0.5476], ["Ga", 0.8362, 0.1659, 0.5498], ["N", 0.1673, 0.6677, 0.5356], ["N", 0.3329, 0.9978, 0.5351], ["N", 0.1627, 0.1642, 0.5345], ["N", 0.331, 0.4982, 0.5363], ["N", 0.4986, 0.8293, 0.5372], ["N", 0.503, 0.3319, 0.5351], ["N", 0.666, 0.6634, 0.5344], ["N", 0.8308, 0.9988, 0.5356], ["N", 0.6685, 0.1663, 0.5365], ["N", 0.8359, 0.5005, 0.5352], ["N", 0.0015, 0.8339, 0.5368], ["N", 0.0006, 0.3359, 0.5371], ["Ga", 0.1662, 0.6664, 0.498], ["Ga", 0.3315, 0.9992, 0.4968], ["Ga", 0.165, 0.1664, 0.4973], ["Ga", 0.3323, 0.4993, 0.498], ["Ga", 0.4997, 0.8307, 0.4976], ["Ga", 0.5012, 0.3337, 0.4973], ["Ga", 0.667, 0.6661, 0.4971], ["Ga", 0.8335, 0.0002, 0.4979], ["Ga", 0.6691, 0.1685, 0.4975], ["Ga", 0.8345, 0.5006, 0.4977], ["Ga", 0.0002, 0.8338, 0.4983], ["Ga", 0.0006, 0.3344, 0.4986], ["N", 0.0, 0.5, 0.4851], ["N", 0.1667, 0.8333, 0.4851], ["N", 0.0, 0.0, 0.4851], ["N", 0.1667, 0.3333, 0.4851], ["N", 0.3333, 0.6667, 0.4851], ["N", 0.3333, 0.1667, 0.4851], ["N", 0.5, 0.5, 0.4851], ["N", 0.6667, 0.8333, 0.4851], ["N", 0.5, 0.0, 0.4851], ["N", 0.6667, 0.3333, 0.4851], ["N", 0.8333, 0.6667, 0.4851], ["N", 0.8333, 0.1667, 0.4851], ["Ga", 0.0, 0.5, 0.4469], ["Ga", 0.1667, 0.8333, 0.4469], ["Ga", 0.0, 0.0, 0.4469], ["Ga", 0.1667, 0.3333, 0.4469], ["Ga", 0.3333, 0.6667, 0.4469], ["Ga", 0.3333, 0.1667, 0.4469], ["Ga", 0.5, 0.5, 0.4469], ["Ga", 0.6667, 0.8333, 0.4469], ["Ga", 0.5, 0.0, 0.4469], ["Ga", 0.6667, 0.3333, 0.4469], ["Ga", 0.8333, 0.6667, 0.4469], ["Ga", 0.8333, 0.1667, 0.4469], ["N", 0.1667, 0.6667, 0.4343], ["N", 0.3333, 1.0, 0.4343], ["N", 0.1667, 0.1667, 0.4343], ["N", 0.3333, 0.5, 0.4343], ["N", 0.5, 0.8333, 0.4343], ["N", 0.5, 0.3333, 0.4343], ["N", 0.6667, 0.6667, 0.4343], ["N", 0.8333, 1.0, 0.4343], ["N", 0.6667, 0.1667, 0.4343], ["N", 0.8333, 0.5, 0.4343], ["N", 0.0, 0.8333, 0.4343], ["N", 1.0, 0.3333, 0.4343], ["Ga", 0.1667, 0.6667, 0.3961], ["Ga", 0.3333, 1.0, 0.3961], ["Ga", 0.1667, 0.1667, 0.3961], ["Ga", 0.3333, 0.5, 0.3961], ["Ga", 0.5, 0.8333, 0.3961], ["Ga", 0.5, 0.3333, 0.3961], ["Ga", 0.6667, 0.6667, 0.3961], ["Ga", 0.8333, 1.0, 0.3961], ["Ga", 0.6667, 0.1667, 0.3961], ["Ga", 0.8333, 0.5, 0.3961], ["Ga", 0.0, 0.8333, 0.3961], ["Ga", 1.0, 0.3333, 0.3961], ["N", 0.0, 0.5, 0.3836], ["N", 0.1667, 0.8333, 0.3836], ["N", 0.0, 0.0, 0.3836], ["N", 0.1667, 0.3333, 0.3836], ["N", 0.3333, 0.6667, 0.3836], ["N", 0.3333, 0.1667, 0.3836], ["N", 0.5, 0.5, 0.3836], ["N", 0.6667, 0.8333, 0.3836], ["N", 0.5, 0.0, 0.3836], ["N", 0.6667, 0.3333, 0.3836], ["N", 0.8333, 0.6667, 0.3836], ["N", 0.8333, 0.1667, 0.3836], ["Ga", 0.0, 0.5, 0.3453], ["Ga", 0.1667, 0.8333, 0.3453], ["Ga", 0.0, 0.0, 0.3453], ["Ga", 0.1667, 0.3333, 0.3453], ["Ga", 0.3333, 0.6667, 0.3453], ["Ga", 0.3333, 0.1667, 0.3453], ["Ga", 0.5, 0.5, 0.3453], ["Ga", 0.6667, 0.8333, 0.3453], ["Ga", 0.5, 0.0, 0.3453], ["Ga", 0.6667, 0.3333, 0.3453], ["Ga", 0.8333, 0.6667, 0.3453], ["Ga", 0.8333, 0.1667, 0.3453], ["N", 0.1667, 0.6667, 0.3328], ["N", 0.3333, 1.0, 0.3328], ["N", 0.1667, 0.1667, 0.3328], ["N", 0.3333, 0.5, 0.3328], ["N", 0.5, 0.8333, 0.3328], ["N", 0.5, 0.3333, 0.3328], ["N", 0.6667, 0.6667, 0.3328], ["N", 0.8333, 1.0, 0.3328], ["N", 0.6667, 0.1667, 0.3328], ["N", 0.8333, 0.5, 0.3328], ["N", 0.0, 0.8333, 0.3328], ["N", 1.0, 0.3333, 0.3328], ["H", 0.3333, 1.0, 0.3129], ["H", 0.1667, 0.1667, 0.3129], ["H", 0.3333, 0.5, 0.3129], ["H", 0.5, 0.8333, 0.3129], ["H", 0.6667, 0.6667, 0.3129], ["H", 0.6667, 0.1667, 0.3129], ["H", 0.8333, 0.5, 0.3129], ["H", 0.0, 0.8333, 0.3129], ["H", 1.0, 0.3333, 0.3129], ["Ga", 0.9943, 0.4951, 0.9986], ["Ga", 0.1671, 0.8363, 0.9974], ["Ga", 0.9979, 0.997, 0.0011], ["Ga", 0.1656, 0.3352, 0.0003], ["Ga", 0.3318, 0.6657, 0.9994], ["Ga", 0.3348, 0.1695, 0.0022], ["Ga", 0.4967, 0.4991, 0.0007], ["Ga", 0.6661, 0.8374, 0.9995], ["Ga", 0.5052, 0.0059, 0.9997], ["Ga", 0.6683, 0.3353, 0.0022], ["Ga", 0.835, 0.6659, 0.0016], ["Ga", 0.8376, 0.1682, 0.0012], ["N", 0.1632, 0.667, 0.0102], ["N", 0.3336, 0.9991, 0.0119], ["N", 0.1649, 0.1664, 0.0121], ["N", 0.3313, 0.5012, 0.0135], ["N", 0.4979, 0.8349, 0.0116], ["N", 0.5014, 0.3362, 0.0139], ["N", 0.6667, 0.6692, 0.0115], ["N", 0.8334, 0.9991, 0.0135], ["N", 0.6713, 0.169, 0.0133], ["N", 0.8347, 0.5004, 0.0137], ["N", 0.0033, 0.8338, 0.0127], ["N", 0.0014, 0.336, 0.0134], ["Ga", 0.1657, 0.6666, 0.0495], ["Ga", 0.333, 0.9988, 0.0504], ["Ga", 0.166, 0.167, 0.0507], ["Ga", 0.3327, 0.5002, 0.0509], ["Ga", 0.4996, 0.8335, 0.0502], ["Ga", 0.5005, 0.3343, 0.0514], ["Ga", 0.6665, 0.6673, 0.0503], ["Ga", 0.8331, 0.9998, 0.0511], ["Ga", 0.6675, 0.1668, 0.051], ["Ga", 0.8342, 0.4999, 0.0512], ["Ga", 0.0013, 0.8336, 0.0507], ["Ga", 0.0003, 0.3342, 0.0509], ["N", 0.0, 0.5, 0.0633], ["N", 0.1667, 0.8333, 0.0633], ["N", 0.0, 0.0, 0.0633], ["N", 0.1667, 0.3333, 0.0633], ["N", 0.3333, 0.6667, 0.0633], ["N", 0.3333, 0.1667, 0.0633], ["N", 0.5, 0.5, 0.0633], ["N", 0.6667, 0.8333, 0.0633], ["N", 0.5, 0.0, 0.0633], ["N", 0.6667, 0.3333, 0.0633], ["N", 0.8333, 0.6667, 0.0633], ["N", 0.8333, 0.1667, 0.0633], ["Ga", 0.0, 0.5, 0.1015], ["Ga", 0.1667, 0.8333, 0.1015], ["Ga", 0.0, 0.0, 0.1015], ["Ga", 0.1667, 0.3333, 0.1015], ["Ga", 0.3333, 0.6667, 0.1015], ["Ga", 0.3333, 0.1667, 0.1015], ["Ga", 0.5, 0.5, 0.1015], ["Ga", 0.6667, 0.8333, 0.1015], ["Ga", 0.5, 0.0, 0.1015], ["Ga", 0.6667, 0.3333, 0.1015], ["Ga", 0.8333, 0.6667, 0.1015], ["Ga", 0.8333, 0.1667, 0.1015], ["N", 0.1667, 0.6667, 0.114], ["N", 0.3333, 1.0, 0.114], ["N", 0.1667, 0.1667, 0.114], ["N", 0.3333, 0.5, 0.114], ["N", 0.5, 0.8333, 0.114], ["N", 0.5, 0.3333, 0.114], ["N", 0.6667, 0.6667, 0.114], ["N", 0.8333, 1.0, 0.114], ["N", 0.6667, 0.1667, 0.114], ["N", 0.8333, 0.5, 0.114], ["N", 0.0, 0.8333, 0.114], ["N", 1.0, 0.3333, 0.114], ["Ga", 0.1667, 0.6667, 0.1523], ["Ga", 0.3333, 1.0, 0.1523], ["Ga", 0.1667, 0.1667, 0.1523], ["Ga", 0.3333, 0.5, 0.1523], ["Ga", 0.5, 0.8333, 0.1523], ["Ga", 0.5, 0.3333, 0.1523], ["Ga", 0.6667, 0.6667, 0.1523], ["Ga", 0.8333, 1.0, 0.1523], ["Ga", 0.6667, 0.1667, 0.1523], ["Ga", 0.8333, 0.5, 0.1523], ["Ga", 0.0, 0.8333, 0.1523], ["Ga", 1.0, 0.3333, 0.1523], ["N", 0.0, 0.5, 0.1648], ["N", 0.1667, 0.8333, 0.1648], ["N", 0.0, 0.0, 0.1648], ["N", 0.1667, 0.3333, 0.1648], ["N", 0.3333, 0.6667, 0.1648], ["N", 0.3333, 0.1667, 0.1648], ["N", 0.5, 0.5, 0.1648], ["N", 0.6667, 0.8333, 0.1648], ["N", 0.5, 0.0, 0.1648], ["N", 0.6667, 0.3333, 0.1648], ["N", 0.8333, 0.6667, 0.1648], ["N", 0.8333, 0.1667, 0.1648], ["Ga", 0.0, 0.5, 0.203], ["Ga", 0.1667, 0.8333, 0.203], ["Ga", 0.0, 0.0, 0.203], ["Ga", 0.1667, 0.3333, 0.203], ["Ga", 0.3333, 0.6667, 0.203], ["Ga", 0.3333, 0.1667, 0.203], ["Ga", 0.5, 0.5, 0.203], ["Ga", 0.6667, 0.8333, 0.203], ["Ga", 0.5, 0.0, 0.203], ["Ga", 0.6667, 0.3333, 0.203], ["Ga", 0.8333, 0.6667, 0.203], ["Ga", 0.8333, 0.1667, 0.203], ["N", 0.1667, 0.6667, 0.2156], ["N", 0.3333, 1.0, 0.2156], ["N", 0.1667, 0.1667, 0.2156], ["N", 0.3333, 0.5, 0.2156], ["N", 0.5, 0.8333, 0.2156], ["N", 0.5, 0.3333, 0.2156], ["N", 0.6667, 0.6667, 0.2156], ["N", 0.8333, 1.0, 0.2156], ["N", 0.6667, 0.1667, 0.2156], ["N", 0.8333, 0.5, 0.2156], ["N", 0.0, 0.8333, 0.2156], ["N", 1.0, 0.3333, 0.2156], ["H", 0.3333, 1.0, 0.2355], ["H", 0.1667, 0.1667, 0.2355], ["H", 0.3333, 0.5, 0.2355], ["H", 0.5, 0.8333, 0.2355], ["H", 0.6667, 0.6667, 0.2355], ["H", 0.6667, 0.1667, 0.2355], ["H", 0.8333, 0.5, 0.2355], ["H", 0.0, 0.8333, 0.2355], ["H", 1.0, 0.3333, 0.2355], ["Nb", 0.3346, 0.5103, 0.9436], ["Nb", 0.1211, 0.507, 0.7802], ["O", 0.6955, 0.5171, 0.6248], ["O", 0.6608, 0.7828, 0.5825], ["B", 0.2047, 0.9214, 0.9372], ["Nb", 0.6368, 0.4768, 0.6855], ["O", 0.8289, 0.8446, 0.9222], ["O", 0.5214, 0.5521, 0.7646], ["O", 0.6808, 0.8824, 0.9643], ["Nb", 0.2804, 0.2544, 0.6065], ["O", 0.1615, 0.4456, 0.9214], ["Nb", 0.7965, 0.4485, 0.9382], ["O", 0.1567, 0.7015, 0.7908], ["O", 0.0802, 0.4558, 0.6934], ["O", 0.1697, 0.985, 0.7746], ["O", 0.3639, 0.4187, 0.6285], ["O", 0.1305, 0.5355, 0.6379], ["O", 0.4601, 0.4905, 0.9659], ["Nb", 0.124, 0.1842, 0.7697], ["O", 0.101, 0.9022, 0.9202], ["B", 0.3787, 0.425, 0.6549], ["O", 0.6062, 0.8184, 0.7362], ["O", 0.3392, 0.0046, 0.9293], ["O", 0.0662, 0.3147, 0.7674], ["O", 0.5036, 0.9847, 0.7092], ["O", 0.5815, 0.6974, 0.6311], ["O", 0.9904, 0.7716, 0.6692], ["O", 0.885, 0.4009, 0.6305], ["O", 0.2596, 0.8915, 0.7421], ["Nb", 0.844, 0.9871, 0.945], ["O", 0.9713, 0.0033, 0.5839], ["O", 0.3033, 0.5796, 0.7739], ["O", 0.3672, 0.0868, 0.6787], ["O", 0.7287, 0.8951, 0.6874], ["B", 0.0115, 0.4047, 0.6332], ["O", 0.442, 0.2676, 0.8442], ["O", 0.8567, 0.65, 0.9665], ["O", 0.7247, 0.5701, 0.9235], ["O", 0.8022, 0.5084, 0.7044], ["O", 0.9711, 0.9612, 0.9648], ["O", 0.0162, 0.2208, 0.8572], ["O", 0.9993, 0.6883, 0.6254], ["Nb", 0.134, 0.3103, 0.8334], ["O", 0.6279, 0.797, 0.794], ["O", 0.8499, 0.3356, 0.9205], ["Nb", 0.4816, 0.1683, 0.9457], ["O", 0.9507, 0.4456, 0.9634], ["O", 0.3657, 0.3393, 0.9229], ["O", 0.8623, 0.7949, 0.6359], ["O", 0.5961, 0.3132, 0.92], ["O", 0.4645, 0.1955, 0.7339], ["Nb", 0.5024, 0.1983, 0.8158], ["B", 0.9558, 0.7523, 0.6431], ["O", 0.682, 0.6492, 0.6743], ["O", 0.1953, 0.8331, 0.5847], ["B", 0.4602, 0.8972, 0.6447], ["O", 0.2967, 0.2827, 0.7555], ["O", 0.4806, 0.6043, 0.9177], ["O", 0.5392, 0.4499, 0.7169], ["O", 0.2929, 0.6515, 0.5853], ["Nb", 0.5305, 0.4667, 0.9097], ["O", 0.6594, 0.3285, 0.6677], ["O", 0.1777, 0.0226, 0.7137], ["Nb", 0.9982, 0.3197, 0.9388], ["O", 0.0288, 0.7448, 0.7137], ["O", 0.4299, 0.8532, 0.7721], ["Nb", 0.8842, 0.5711, 0.7375], ["O", 0.3233, 0.4874, 0.6691], ["O", 0.3295, 0.6475, 0.9634], ["O", 0.5032, 0.2947, 0.7858], ["O", 0.3153, 0.1579, 0.5802], ["O", 0.9997, 0.0313, 0.7486], ["O", 0.1301, 0.1278, 0.6248], ["Nb", 0.2184, 0.5804, 0.6765], ["Nb", 0.4957, 0.1897, 0.6526], ["O", 0.9411, 0.1469, 0.9216], ["Nb", 0.0733, 0.9075, 0.7422], ["B", 0.426, 0.3714, 0.8548], ["Nb", 0.7235, 0.8291, 0.6532], ["O", 0.9628, 0.6185, 0.9231], ["O", 0.1644, 0.3003, 0.5844], ["Nb", 0.2847, 0.881, 0.7812], ["O", 0.3375, 0.8108, 0.6313], ["O", 0.8079, 0.9957, 0.6326], ["Nb", 0.5465, 0.8458, 0.703], ["O", 0.8507, 0.164, 0.5852], ["O", 0.5219, 0.0388, 0.6416], ["O", 0.3758, 0.6866, 0.7031], ["O", 0.0908, 0.4385, 0.8149], ["O", 0.3194, 0.3925, 0.8471], ["O", 0.664, 0.3443, 0.9664], ["O", 0.1536, 0.85, 0.9607], ["Nb", 0.9509, 0.1174, 0.6089], ["O", 0.362, 0.1894, 0.9668], ["O", 0.1239, 0.1817, 0.8071], ["Nb", 0.5155, 0.7305, 0.7685], ["Nb", 0.3625, 0.0426, 0.7152], ["O", 0.0029, 0.5142, 0.7527], ["Nb", 0.1902, 0.6997, 0.6071], ["Nb", 0.6376, 0.6293, 0.6021], ["O", 0.714, 0.4563, 0.7537], ["Nb", 0.8292, 0.4927, 0.6066], ["O", 0.8048, 0.6401, 0.5831], ["O", 0.4522, 0.367, 0.6666], ["O", 0.0169, 0.2877, 0.6301], ["O", 0.0093, 0.5463, 0.5853], ["O", 0.876, 0.1631, 0.9664], ["O", 0.7136, 0.3531, 0.5833], ["B", 0.0684, 0.7497, 0.6874], ["O", 0.4954, 0.4858, 0.5827], ["O", 0.5371, 0.0634, 0.9651], ["O", 0.6682, 0.2278, 0.8201], ["O", 0.4329, 0.2251, 0.623], ["Nb", 0.9315, 0.7581, 0.9353], ["O", 0.3739, 0.0024, 0.8095], ["O", 0.181, 0.7386, 0.6808], ["O", 0.5213, 0.4568, 0.8731], ["Nb", 0.5119, 0.3914, 0.7532], ["O", 0.916, 0.7354, 0.7552], ["O", 0.1598, 0.3504, 0.9645], ["O", 0.5204, 0.8451, 0.6613]]}, "definitions": "The barrier for holes is the channel's valence edge less the insulator's, and that for electrons is the insulator's conduction edge less the channel's. By our own rule, the glass's valence edge passes over one filled level for every 20 anions, which in oxides usually puts it 0.2 to 0.7 eV under the highest, and with nitrogen can put it further. Its conduction edge passes over up to as many empty levels that are spread over fewer than ten atoms.", "run_times": ["r²SCAN and HSE06 on the channel's crystal (4 atoms): 11 s on 16 vCPUs (Intel Xeon).", "melt, quench and vibrations of the glass with PET-MAD, 6 runs (99 atoms): 1,701 to 2,218 s each on 4 vCPUs (AMD EPYC).", "r²SCAN relaxation of the glass in the DFT code, 6 runs (99 atoms): 185 to 452 s each on 16 vCPUs (AMD EPYC, Intel Xeon).", "levels of the glass in the DFT code, once with HSE06 and twice with dielectric-dependent PBE0, 6 runs (99 atoms): 389 to 555 s each on 16 vCPUs (Intel Xeon).", "melt and quench of the insulator on the channel with PET-MAD, 10 runs (289 atoms): 1,001 to 1,635 s each on 16 vCPUs (AMD EPYC, Intel Xeon).", "r²SCAN relaxation of the stack in the DFT code, 10 runs (379 atoms): 459 to 835 s each on 16 vCPUs (AMD EPYC, Intel Xeon)."]}